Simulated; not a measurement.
{"property": "capture of carriers at a defect's level", "host": "wurtzite GaN", "formula": "GaN", "space_group": "P6_3mc", "defect": "Co on a site of Ga", "symbol": "Co_Ga", "level": "(0/-1)", "series": ["Capture at the levels of Co_Ga in wurtzite GaN", "Capture at the (0/-1) level of Co_Ga in wurtzite GaN, alone and with a neighbouring defect", "Capture at the (0/-1) level of defects on a site of Ga in wurtzite GaN", "Capture at the (0/-1) level of Co on a cation's site, in several hosts"], "method": "Every value is calculated by DFT, and not measured, in our plane-wave PAW DFT code. Each is under its method's name: the screened hybrid HSE06; DD-r²SCAN, which is r²SCAN with a share of 1/ε∞ = 0.184 of unscreened exact exchange; the middle-range hybrid HISS; or plain r²SCAN, whose gap is too narrow. The cell has 156 sites, on r²SCAN's lattice, with one mean-value k-point and smooth cutoffs centred on 480 eV (HSE06 and HISS) and 510 eV (DD-r²SCAN and r²SCAN). Each charge's start came from a search of many sites, shapes and spins in r²SCAN and HSE06. HSE06 relaxed those starts. To find two states that a downhill path joins, one charge's structure is then given the other charge and relaxed. Each method relaxed both states at those spins, and followed each along the line through the minima, with closed shells kept unpolarised. Lower electronic states were searched for at both minima's structures, and not at the other points. The points take a looser SCF tolerance than the default, which moved a test's energy by under 0.2 meV. Where the carrier leaves its orbital on the defect, the difference of the two curves is extended as a straight line. Levels have Kumagai and Oba's correction (Phys. Rev. B 89, 195205), and count from that method's own band edges. The ions beyond the cell are added, as a second vibration that a point charge displaces, to the relaxation energies, Huang–Rhys factors, light, barriers and cross-sections. Cross-sections follow Alkauskas, Yan and Van de Walle (Phys. Rev. B 90, 075202), on each method's anharmonic curves. All take HSE06's electron–phonon coupling with the bands within 26 meV of the edge, uncorrected for the cell's charge, and a point charge's Sommerfeld factor at HSE06's harmonic mean mass. That analysis is by our own code. There is no spin–orbit coupling, dispersion term, vibrational entropy or narrowing of the gap by vibrations.", "lab_check": {"result": "This kind missed most of the marks that were set before it was compared with measurements. Only its levels passed. The figures are HSE06's, mostly for Si, Ge and GaN, and no gate oxide or silicon nitride was checked.", "levels": "Passed in HSE06 and DD-r²SCAN, and missed in the other two. 55 of 57 were found, and missed by 0.13 eV on average (10% of the gap), and by up to 0.67. DD-r²SCAN's missed by 0.13, HISS's by 0.18 and r²SCAN's by 0.28. Differences within a host missed by 0.14 eV, which is 90% of their mean size, though those over 0.2 eV had the right sign in 93% of pairs. The only three in oxides (Ga₂O₃ and ZnO) were all about 0.4 eV too shallow (34 to 71% of their depth). HSE06's gaps of GaN and AlN are 8% too narrow, and the other hybrids' 5 to 16% too wide. Oxides' gaps may be further off.", "relaxation_energies": "Missed. 20 were too large by 0.17 eV on average (53% of the measured mean), as an offset and not a factor, and the other hybrids' were larger still. In GaN about 0.07 eV of that comes from how the measured ones are defined. Changes within a host were good to 28%, and those over 0.1 eV had the right sign in 96% of pairs. Ten phonon energies were 37% too low, largely as they leave out the ions beyond the cell.", "light": "Missed. All 16 energies were too low, by 0.45 eV on average (17%; DD-r²SCAN's missed by 12% and HISS's by 11%) and by up to 1.3 in ZnO, though changes over 0.2 eV within a host all had the right sign. Ten widths in GaN were within 11% on average, but their order was unreliable.", "cross_sections": "Missed badly. 30 of 44 got a value. The 16 that release under three times their relaxation energy were off by a median factor of 10, and by up to 10⁵. The other 14 were off by a median factor of about 6,000, and by up to 10¹⁰ or more, nearly all too low, as were all 7 at attractive centres.", "barriers": "Missed. The cross-sections' own had a value for only 11, which missed by 0.02 eV on average, or as much as their size. Of the 16 classical barriers on the curves, 8 were under 0.1 eV, and the rest were 0.12 to 2.3 eV. So a high barrier or a small cross-section here doesn't show that the real capture is slow."}, "known_error": "A random sample, of 69 levels of 25 defects, was repeated in HSE06 in a cell about twice as large, at one k-point. In gaps over 2 eV the levels moved by 0.3% of the gap on average, the relaxation energies by 1.5% of their mean and the barriers by 5% of theirs. In narrower gaps those were 1.3%, 7% and 27%, the last mostly in a few cases. Cross-sections typically moved under twofold, but at worst by over 10⁵ (in Ge). By the later, fuller set of those repeats, about one in nine distances between the minima, and one in seven Huang–Rhys factors, moved by 10% or more. Searching 26 crossings in all coordinates changed their barriers by about 20% of their mean, and lowered 5 by over 0.1 eV. In a small cell, VASP's HSE06 repeated 172 sums of the two relaxation energies to 0.3% of their mean in the wider gaps, and to 0.5% in the narrower. In one more it ended in another electronic state, and was 55% higher. A barrier that rests on an extended curve is rough. Searching 47 defects again, with three times the random moves, found a state that was over 0.1 eV lower at 5 of their 154 stable charges (3%), all in oxides.", "definitions": "Q is the mass-weighted distance along the straight line from the higher charge's minimum (x = 0) to the lower's (x = 1). A charge's relaxation energy is its energy at the other's structure above its own minimum. Its phonon energy is from the cell's curvature along Q about that minimum, and its Huang–Rhys factor counts the phonons in its relaxation. A barrier on the curves is the least classical energy at which the two states meet, with the carrier at its band's edge. Tunnelling or a crossing off the line can make a real activation energy far lower, and a repulsive centre's field adds to it. Marcus's is (released − λ)²/4λ, for the mean relaxation energy λ, where the two are within twofold. A capture is inverted if it releases more than the final charge's relaxation energy. Light's energies are vertical ones, between the level and that band's edge. They're given where they lie in the gap and both charges keep the carrier on the defect, and don't show that it glows. A width is at half height, for a Gaussian. It takes one vibration along the line for all those in the cell, and so is narrower than they would give wherever soft and stiff ones both take part. A cross-section is for direct capture by many phonons alone, into one final structure, and is the coefficient over √(3kT/m), with the density-of-states mass. It leaves out capture through excited or hydrogen-like states, other vibrations, Auger capture and light, so a real one can be far larger. The carrier is taken to be in its band, though many oxides trap holes by themselves. A host's atom between the sites, with an empty site beside it, has sometimes just swung aside by about 1 Å, with its bonds whole. A small v is a vacancy.", "band_gap_eV": {"HSE06": 3.21, "DD-r²SCAN": 3.69, "HISS": 4.06, "r²SCAN": 2.36}, "level_above_valence_band_eV": {"HSE06": 1.47, "DD-r²SCAN": 1.68, "HISS": 1.51, "r²SCAN": 1.26}, "distance_between_the_minima_u½Å": {"HSE06": 0.88, "DD-r²SCAN": 0.89, "HISS": 0.92, "r²SCAN": 0.81}, "longest_move_of_an_atom_Å": {"HSE06": 0.08, "DD-r²SCAN": 0.08, "HISS": 0.09, "r²SCAN": 0.07}, "part_of_each_relaxation_energy_from_ions_beyond_the_cell_eV": 0.14, "states": [{"charge": 0, "net_spin_μB": 4, "structure_in_HSE06": "One Co lies on a 4-fold site of Ga, with 4 N at 1.94 to 1.96 Å.", "relaxation_energy_eV": {"HSE06": 0.51, "DD-r²SCAN": 0.52, "HISS": 0.58, "r²SCAN": 0.42}, "phonon_energy_meV": {"HSE06": 64, "DD-r²SCAN": 64, "HISS": 67, "r²SCAN": 60}, "Huang_Rhys_factor": {"HSE06": 7.3, "DD-r²SCAN": 7.5, "HISS": 8.0, "r²SCAN": 6.2}}, {"charge": -1, "net_spin_μB": 3, "structure_in_HSE06": "One Co lies on a 4-fold site of Ga, with 4 N at 2.02 to 2.03 Å.", "relaxation_energy_eV": {"HSE06": 0.51, "DD-r²SCAN": 0.52, "HISS": 0.58, "r²SCAN": 0.42}, "phonon_energy_meV": {"HSE06": 62, "DD-r²SCAN": 62, "HISS": 65, "r²SCAN": 59}, "Huang_Rhys_factor": {"HSE06": 7.4, "DD-r²SCAN": 7.7, "HISS": 8.3, "r²SCAN": 6.3}}], "electron_capture": {"reaction": "Co_Ga(0) + e⁻ → Co_Ga(-1)", "centre": "neutral", "energy_released_eV": {"HSE06": 1.74, "DD-r²SCAN": 2.01, "HISS": 2.55, "r²SCAN": 1.1}, "Marcus's_barrier_eV": {"HSE06": 0.75, "DD-r²SCAN": 1.06, "HISS": 1.68, "r²SCAN": 0.28}, "emitted_light_eV": {"HSE06": 1.24, "DD-r²SCAN": 1.49, "HISS": 1.98, "r²SCAN": 0.69}, "its_width_at_0_K_eV": {"HSE06": 0.44, "DD-r²SCAN": 0.45, "HISS": 0.48, "r²SCAN": 0.4}, "absorbed_light_that_frees_the_carrier_eV": {"HSE06": 2.25, "DD-r²SCAN": 2.54, "HISS": 3.13, "r²SCAN": 1.53}, "doubts_on_the_cross_section": "In HSE06 the capture releases over three times its relaxation energy, where one vibration gives far too little, and other routes usually take over. The coupling along the line is very weak, as it is where symmetry forbids it, so other vibrations, or a band just past the edge, may carry the capture. The coupling is that of one of several orbitals of nearly the same energy, so the carrier's own may differ. With the coupling at Co_Ga(0) instead, HSE06 gives under 1e-24 cm².", "direct_multiphonon_cross_section_at_300_K_cm²": {"HSE06": 1.7e-22, "DD-r²SCAN": 3.1e-24, "HISS": "under 1e-24", "r²SCAN": 1.4e-19}, "in_HSE06": {"coupling_eV_per_u½Å": 0.0036, "coupling_taken_at": "Co_Ga(-1)", "Sommerfeld_factor_at_300_K": 1.0, "coefficient_at_300_K_cm³_per_s": 4.4e-15, "cross_section_cm²": {"150 K": 1.2e-22, "450 K": 4.2e-22}, "its_activation_energy_near_300_K_eV": 0.04}}, "hole_capture": {"reaction": "Co_Ga(-1) + h⁺ → Co_Ga(0)", "centre": "attractive", "energy_released_eV": {"HSE06": 1.47, "DD-r²SCAN": 1.68, "HISS": 1.51, "r²SCAN": 1.26}, "barrier_rests_on_an_extended_curve_in": "HSE06, DD-r²SCAN and HISS", "Marcus's_barrier_eV": {"HSE06": 0.45, "DD-r²SCAN": 0.64, "HISS": 0.37, "r²SCAN": 0.42}, "emitted_light_eV": {"HSE06": 0.96, "DD-r²SCAN": 1.15, "HISS": 0.93, "r²SCAN": 0.84}, "its_width_at_0_K_eV": {"HSE06": 0.44, "DD-r²SCAN": 0.45, "HISS": 0.48, "r²SCAN": 0.4}, "absorbed_light_that_frees_the_carrier_eV": {"HSE06": 1.98, "DD-r²SCAN": 2.2, "HISS": 2.08, "r²SCAN": 1.68}, "doubts_on_the_cross_section": "An attractive centre often captures much faster through its hydrogen-like states.", "direct_multiphonon_cross_section_at_300_K_cm²": {"HSE06": 3.5e-19, "DD-r²SCAN": 2e-20, "HISS": 1.1e-18, "r²SCAN": 5.4e-19}, "its_range_among_the_hybrids_in_decades": 1.7, "in_HSE06": {"coupling_eV_per_u½Å": 0.0035, "coupling_taken_at": "Co_Ga(0)", "Sommerfeld_factor_at_300_K": 12.0, "coefficient_at_300_K_cm³_per_s": 3.5e-12, "cross_section_cm²": {"150 K": 3.9e-19, "450 K": 5.6e-19}, "its_activation_energy_near_300_K_eV": 0.02}}, "agreement_between_methods": {"the_level_lies": {"in the gap's lower half": "HSE06, DD-r²SCAN and HISS", "in the gap's upper half": "r²SCAN"}, "the_lower_barrier_on_the_curves_is": {"the hole's": "HSE06, DD-r²SCAN and HISS", "the electron's": "r²SCAN"}, "the_electron's_capture_is": {"inverted": "HSE06, DD-r²SCAN, HISS and r²SCAN"}, "the_hole's_capture_is": {"inverted": "HSE06, DD-r²SCAN, HISS and r²SCAN"}, "range_of_λ_among_the_hybrids_as_percent_of_its_mean": 13}, "atoms_in_HSE06": {"orbital_that_takes_the_carrier": "By Löwdin's projections at x = 0.5 and one k-point, which can make like atoms differ, it has 88% on Co1 (mostly d), and 0% on the half of the atoms that is furthest from the defect.", "bonds_and_near_distances_that_change_most_Å_from_0_to_-1": ["N1–Co1 1.940 → 2.019", "N4–Co1 1.958 → 2.032", "N3–Co1 1.947 → 2.019", "N2–Co1 1.946 → 2.018", "Ga1–N1 1.965 → 1.916", "N2–Ga2 1.954 → 1.907"], "columns": "atom | place at x = 0, in Å from the defect's middle | move to x = 1, in Å | moments at x = 0 and 1, in μB | Bader charges likewise", "nearest_atoms": ["Co1 | 0.00 0.00 0.00 | 0.00 -0.01 0.01 | 3.02 2.61 | 1.44 1.15", "N1 | 0.00 1.84 -0.61 | 0.00 0.06 -0.04 | 0.17 0.06 | -1.63 -1.68", "N2 | -1.58 -0.94 -0.64 | -0.07 -0.02 -0.01 | 0.17 0.06 | -1.63 -1.68", "N3 | 1.58 -0.94 -0.64 | 0.07 -0.02 -0.01 | 0.17 0.06 | -1.63 -1.68", "N4 | 0.00 0.00 1.96 | 0.00 -0.01 0.08 | 0.16 0.05 | -1.63 -1.68", "Ga1 | 0.00 1.83 -2.58 | 0.00 0.01 0.01 | 0.02 0.01 | 1.69 1.68", "Ga2 | -3.17 -0.01 0.01 | 0.00 -0.01 -0.01 | 0.02 0.01 | 1.69 1.68"]}, "curves_in_HSE06": {"columns": "x | Q in u½Å | the cell's energy in eV above its own minimum, of Co_Ga(0) | of Co_Ga(-1). Brackets mark a point that the curve leaves out, as one charge's electrons are changing their state there or before it, and a dash one that wasn't obtained.", "points": ["-2.48 | -2.18 | 2.612 | 4.607", "-1.85 | -1.62 | 1.411 | 3.050", "-1.23 | -1.08 | 0.610 | 1.850", "-0.61 | -0.54 | 0.146 | 0.952", "0.00 | 0.00 | 0.000 | 0.363", "0.25 | 0.22 | 0.024 | 0.203", "0.50 | 0.44 | 0.094 | 0.090", "0.75 | 0.66 | 0.209 | 0.022", "1.00 | 0.88 | 0.367 | 0.000", "1.63 | 1.43 | (0.933) | 0.137", "2.31 | 2.03 | – | 0.594", "3.03 | 2.66 | – | 1.393", "3.79 | 3.33 | – | 2.591"]}, "host_crystal": {"primitive_cell_Å": ["3.1839 0.0000 0.0000", "-1.5920 2.7574 0.0000", "0.0000 0.0000 5.1846"], "supercell_matrix": [[3, -1, 1], [-2, -3, 2], [1, -2, -2]], "nearest_image_Å": 12.6, "means_over_directions_in_r²SCAN": {"optical_permittivity": 5.43, "static_permittivity": 9.95, "mean_longitudinal_optical_phonon_meV": 91}, "masses_of_one_band_and_valley_in_HSE06": {"electron": {"density_of_states": 0.2, "harmonic_mean": 0.2}, "hole": {"density_of_states": 1.4, "harmonic_mean": 0.51}}}, "run_times": ["HSE06 relaxation and search for lower electronic states in our DFT code, 3 runs (156 atoms): 22 to 69 s each on one H100.", "HSE06 in our DFT code: both charges' relaxations, the points of both curves, and the searches for lower electronic states (156 atoms): 291 s on one H100.", "HSE06 relaxation of the perfect supercell, and band edges in the primitive cell, in our DFT code (156 atoms): 19 s on one H200.", "HSE06 electron–phonon couplings with the band edges in our DFT code (156 atoms): 192 s on one H100.", "DD-r²SCAN in our DFT code: both charges' relaxations, the points of both curves, and the searches for lower electronic states (156 atoms): 348 s on one H100.", "DD-r²SCAN relaxation of the perfect supercell, and band edges in the primitive cell, in our DFT code (156 atoms): 17 s on one H200.", "HISS in our DFT code: both charges' relaxations, the points of both curves, and the searches for lower electronic states (156 atoms): 331 s on one H100.", "HISS relaxation of the perfect supercell, and band edges in the primitive cell, in our DFT code (156 atoms): 28 s on one H200.", "r²SCAN in our DFT code: both charges' relaxations, the points of both curves, and the searches for lower electronic states (156 atoms): 948 s on 32 vCPUs (AMD EPYC).", "r²SCAN relaxation of the perfect supercell, and band edges in the primitive cell, in our DFT code (156 atoms): 12 s on one H200."]}